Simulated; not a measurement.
{"material": "amorphous SiO₂/largely crystalline HfO₂ with an oxide layer of 75% Ta and 25% Cs", "family": "dipole layers between amorphous silica and largely crystalline hafnia", "design": {"dopant": "Ta", "codopant": "Cs", "share": 25}, "added_cations_1e14_per_cm2": {"Cs": 1.81, "Ta": 5.44}, "method": "Learned potentials made this structure. NEP89 quenched the two films, and PET-MAD relaxed them, and then, with every mass set to 25 u, melted the middle of the stack at 5000 K, held it at 3200 K for 4.5 ps, cooled it to 1400 K in 9 ps and then to 100 K, and relaxed it. r²SCAN at 500 eV (PAW, Γ point, dipole correction) then relaxed it for up to 12 steps, towards 0.12 eV/Å. Atoms tagged 0 stayed where the potentials put them, and those tagged 2 moved as one body. The undoped stacks' and crystalline oxides' values were calculated beforehand in the DFT code, with the same PAW files. A threshold shift is the vacuum step of a blank, which is the same stack with a layer of HfO₂, less this stack's.", "check_against_measurements": "This method missed its check: for six elements, differences between mean shifts were 0.32 V off, where 0.25 was allowed and predicting no change gives 0.44. That supports a large change's direction, and not its size. The other quantities are unchecked. No measured shift was compared for Cs.", "limits": "There is no silicon channel, gate metal or fixed charge, and the layer was put at the interface by hand. The potentials have no explicit long-range electrostatics. PET-MAD's energies favour large dipoles more than r²SCAN's do, so it probably exaggerates differences between layers. The slab's free faces can set its gap. The melt's height is fixed by an assumed volume for each oxide, which the added thickness mostly repeats.", "note": "This is one small glass. Its step scatters from glass to glass by 0.6 to 1.2 V, depending on the layer, so only the mean of many is a prediction. A state's shares are as the DFT code divides it among the atoms, and another division would give other shares.", "zero_of_the_shifts": "The blank only adds HfO₂ to HfO₂, which should shift nothing, yet its vacuum step lies 0.26 ± 0.05 V from that of the stack with no layer, for an unknown cause. So the zero of these shifts is unsure by about that much, and those from the blank were mostly more negative than the measured ones.", "threshold_shift_of_all_cells_V": {"mean": -0.837, "standard_error": 0.093, "cells": 128, "mean_from_the_stack_with_no_layer": -0.572}, "r2SCAN": {"vacuum_step_hafnia_less_silica_eV": -1.471, "slab_gap_eV": 3.923, "highest_filled_state_shares": {"O": 0.95, "Si": 0.0, "Hf": 0.04, "Cs": 0.0, "Ta": 0.0}, "lowest_empty_state_shares": {"O": 0.34, "Si": 0.0, "Hf": 0.09, "Cs": 0.0, "Ta": 0.57}, "threshold_shift_V": -0.425, "largest_force_left_eV_per_angstrom": 0.153, "dopants": {"Cs": {"effective_coordination_number": 7.87, "oxygen_bond_angstrom": 3.168, "share_of_its_oxygens_on_Si": 0.47, "share_of_its_oxygens_on_Hf": 0.41}, "Ta": {"effective_coordination_number": 5.45, "oxygen_bond_angstrom": 1.973, "share_of_its_oxygens_on_Si": 0.15, "share_of_its_oxygens_on_Hf": 0.65}}, "Si_O_Si_bridges": 44, "oxygens_on_one_Si": 8, "O_O_bonds": 0}, "structure_from_the_learned_potentials": {"cell_angstrom": [10.5, 10.5, 30.0], "elements": "O O O O Si Si O Si Si Si Si O O Si O O O O Si O O O Si O O O Si Si O Si Si Si Si O O O O Si O O O Si O Si O O O O Si O O O O O O Si Si O Si O O O O O Si O O O O Si O O Hf O O O O O O O O O O O O O O Hf O Hf O Hf O O Hf O O O O O Hf Hf O Hf O O O O O Hf O Hf Hf Hf O Hf O Hf O Hf O O O O O O Hf Hf Hf O Hf O O O Hf Hf Hf O O O O Hf Hf O O Cs Cs Ta O O Ta O O O Ta Ta O O O O Ta Ta O O O O O O", "tags": "111001101011111101001001001001000101011101111011100000110100111010100101112111121122211222112212121121212222222112221212121211122212112121121112111111111111111111111111", "positions_angstrom": [[1.262, 3.57, 10.913], [8.33, 5.64, 17.345], [9.454, 5.205, 11.9], [1.158, 9.436, 7.399], [10.282, 9.322, 8.206], [6.848, 5.616, 12.558], [3.262, 10.072, 12.698], [3.871, 9.848, 6.714], [2.068, 3.4, 12.309], [7.702, 5.45, 6.665], [3.791, 0.216, 9.578], [4.158, 6.501, 10.962], [1.106, 6.18, 10.947], [7.396, 10.471, 13.266], [5.113, 8.285, 12.814], [1.446, 4.08, 13.629], [6.388, 6.367, 6.466], [9.733, 7.883, 11.745], [8.786, 3.986, 9.058], [4.925, 8.612, 6.544], [10.228, 4.704, 9.169], [4.45, 1.598, 9.035], [5.206, 7.167, 7.227], [0.635, 10.158, 12.162], [5.641, 7.363, 8.792], [8.546, 9.056, 5.626], [3.931, 5.684, 12.347], [4.771, 2.083, 7.522], [7.656, 3.997, 5.931], [1.11, 4.878, 9.948], [1.164, 9.407, 5.788], [3.706, 4.853, 8.122], [9.131, 0.048, 6.029], [4.959, 4.875, 9.18], [3.899, 6.18, 7.186], [8.389, 3.326, 10.464], [9.299, 10.493, 7.658], [8.761, 3.747, 11.988], [8.159, 2.658, 17.268], [5.333, 5.641, 13.185], [9.624, 7.906, 7.745], [9.856, 9.459, 11.418], [3.508, 4.132, 12.064], [9.088, 2.177, 14.357], [4.74, 9.836, 10.551], [0.422, 7.996, 5.38], [2.419, 0.533, 10.383], [6.709, 6.021, 10.96], [5.431, 6.232, 9.963], [3.931, 3.467, 7.29], [6.352, 2.299, 7.39], [4.395, 0.877, 6.479], [0.125, 0.099, 5.322], [2.744, 9.601, 5.529], [9.563, 2.618, 12.825], [2.06, 0.379, 11.954], [9.46, 7.758, 6.109], [8.51, 10.144, 12.07], [7.792, 2.586, 6.736], [8.871, 6.288, 5.889], [7.343, 4.084, 12.697], [3.599, 8.63, 18.882], [5.905, 0.252, 12.647], [8.246, 1.367, 5.746], [4.764, 9.702, 12.164], [8.867, 2.793, 7.947], [2.146, 1.831, 12.657], [2.251, 5.004, 8.821], [7.91, 5.144, 8.271], [10.437, 6.477, 12.069], [3.472, 9.816, 8.302], [10.21, 9.531, 9.82], [1.615, 2.645, 18.871], [1.094, 7.903, 19.05], [1.552, 9.691, 24.675], [2.985, 4.19, 18.932], [5.41, 3.184, 17.007], [0.248, 4.7, 18.762], [8.484, 6.174, 20.963], [6.794, 6.192, 24.678], [3.183, 9.766, 20.957], [6.151, 7.955, 18.904], [1.866, 7.94, 22.858], [9.61, 9.696, 24.626], [9.606, 6.2, 24.633], [5.765, 9.822, 20.632], [0.596, 9.69, 20.742], [5.647, 0.943, 24.247], [4.397, 4.45, 22.665], [8.239, 6.196, 23.156], [0.386, 6.545, 13.607], [4.781, 8.043, 20.486], [4.396, 0.943, 22.66], [7.122, 4.445, 22.862], [5.991, 7.673, 14.449], [7.121, 0.944, 22.862], [5.761, 6.221, 20.749], [4.352, 6.203, 24.623], [3.436, 6.409, 17.8], [7.22, 9.252, 14.327], [5.651, 4.444, 24.25], [4.57, 1.06, 20.45], [7.121, 7.944, 22.865], [4.499, 4.487, 20.519], [1.87, 0.943, 22.858], [9.649, 0.944, 22.672], [9.608, 2.694, 24.627], [6.795, 9.694, 24.678], [1.867, 4.447, 22.852], [2.984, 9.692, 23.142], [4.354, 9.695, 24.615], [9.76, 0.958, 20.62], [7.302, 6.241, 19.245], [0.404, 0.942, 24.253], [9.648, 4.447, 22.673], [5.646, 7.944, 24.251], [8.38, 1.12, 19.207], [0.405, 4.443, 24.254], [0.525, 2.681, 20.477], [0.402, 7.941, 24.256], [8.652, 7.911, 19.095], [1.551, 6.189, 24.676], [8.532, 9.682, 20.955], [1.551, 2.696, 24.669], [0.333, 2.714, 17.325], [3.356, 2.726, 21.064], [7.365, 9.678, 19.151], [2.987, 6.194, 23.145], [8.237, 9.694, 23.154], [4.354, 2.695, 24.614], [9.607, 4.35, 20.574], [6.795, 2.694, 24.674], [5.754, 2.836, 20.321], [2.136, 7.324, 15.711], [8.239, 2.694, 23.153], [9.981, 7.9, 20.582], [2.986, 2.696, 23.14], [8.653, 2.641, 21.191], [0.487, 6.103, 20.825], [9.649, 7.941, 22.672], [0.441, 0.599, 18.742], [1.804, 5.993, 19.298], [9.42, 1.017, 17.3], [4.396, 7.943, 22.662], [2.964, 1.039, 19.071], [9.65, 8.121, 15.756], [3.916, 1.304, 15.303], [6.626, 2.819, 18.492], [5.887, 1.027, 18.671], [9.056, 3.617, 15.144], [3.269, 8.214, 16.898], [7.697, 1.374, 14.029], [2.122, 9.668, 17.237], [2.966, 6.371, 13.401], [1.967, 9.759, 19.318], [1.718, 5.658, 14.713], [0.385, 5.339, 16.096], [3.137, 4.586, 15.755], [3.194, 6.21, 20.808], [7.977, 4.178, 19.349], [4.558, 4.982, 16.924], [9.532, 4.305, 16.89], [8.192, 9.978, 17.324], [5.651, 4.85, 18.688], [9.875, 1.122, 15.301], [4.691, 8.696, 15.832], [7.529, 6.672, 13.555], [5.574, 6.118, 15.943]]}, "structure_after_r2SCAN": {"cell_angstrom": [10.5, 10.5, 30.0], "elements": "O O O O Si Si O Si Si Si Si O O Si O O O O Si O O O Si O O O Si Si O Si Si Si Si O O O O Si O O O Si O Si O O O O Si O O O O O O Si Si O Si O O O O O Si O O O O Si O O Hf O O O O O O O O O O O O O O Hf O Hf O Hf O O Hf O O O O O Hf Hf O Hf O O O O O Hf O Hf Hf Hf O Hf O Hf O Hf O O O O O O Hf Hf Hf O Hf O O O Hf Hf Hf O O O O Hf Hf O O Cs Cs Ta O O Ta O O O Ta Ta O O O O Ta Ta O O O O O O", "tags": "111001101011111101001001001001000101011101111011100000110100111010100101112111121122211222112212121121212222222112221212121211122212112121121112111111111111111111111111", "positions_angstrom": [[1.252, 3.701, 10.999], [8.341, 6.195, 17.035], [9.436, 5.346, 11.831], [1.158, 9.436, 7.399], [10.282, 9.322, 8.206], [6.865, 5.687, 12.541], [3.4, 10.222, 12.715], [3.871, 9.848, 6.714], [2.07, 3.502, 12.384], [7.702, 5.45, 6.665], [3.808, 0.218, 9.572], [4.171, 6.546, 10.963], [1.085, 6.296, 10.873], [7.534, 10.638, 13.204], [5.239, 8.386, 12.786], [1.532, 4.189, 13.742], [6.388, 6.367, 6.466], [9.735, 8.002, 11.758], [8.786, 3.986, 9.058], [4.925, 8.612, 6.544], [10.236, 4.688, 9.167], [4.45, 1.598, 9.035], [5.206, 7.167, 7.227], [0.744, 10.182, 12.183], [5.641, 7.363, 8.792], [8.546, 9.056, 5.626], [3.964, 5.748, 12.36], [4.771, 2.083, 7.522], [7.656, 3.997, 5.931], [1.106, 4.939, 9.949], [1.164, 9.407, 5.788], [3.706, 4.853, 8.122], [9.131, 0.048, 6.029], [4.948, 4.883, 9.192], [3.899, 6.18, 7.186], [8.367, 3.367, 10.464], [9.299, 10.493, 7.658], [8.782, 3.878, 11.942], [8.183, 2.892, 16.966], [5.365, 5.67, 13.173], [9.624, 7.906, 7.745], [9.946, 9.557, 11.404], [3.523, 4.195, 12.103], [9.172, 2.447, 14.279], [4.795, 9.87, 10.534], [0.422, 7.996, 5.38], [2.464, 0.571, 10.404], [6.718, 6.054, 10.938], [5.429, 6.246, 9.962], [3.931, 3.467, 7.29], [6.352, 2.299, 7.39], [4.395, 0.877, 6.479], [0.125, 0.099, 5.322], [2.744, 9.601, 5.529], [9.666, 2.798, 12.751], [2.144, 0.46, 11.984], [9.46, 7.758, 6.109], [8.635, 10.332, 12.012], [7.792, 2.586, 6.736], [8.871, 6.288, 5.889], [7.377, 4.159, 12.69], [3.92, 9.138, 18.698], [6.035, 0.368, 12.578], [8.246, 1.367, 5.746], [4.876, 9.802, 12.144], [8.867, 2.793, 7.947], [2.152, 1.919, 12.675], [2.251, 5.004, 8.821], [7.91, 5.144, 8.271], [10.45, 6.59, 12.027], [3.472, 9.816, 8.302], [10.281, 9.578, 9.811], [1.831, 3.176, 18.652], [1.427, 8.365, 18.941], [1.927, 10.163, 24.521], [3.451, 4.624, 18.779], [5.513, 3.492, 16.985], [0.873, 5.093, 18.798], [8.798, 6.532, 20.749], [7.169, 6.665, 24.524], [3.532, 10.238, 20.796], [6.476, 8.402, 18.738], [2.241, 8.413, 22.704], [9.984, 10.168, 24.471], [9.981, 6.672, 24.479], [6.105, 10.245, 20.518], [0.935, 10.207, 20.561], [6.022, 1.416, 24.092], [4.771, 4.923, 22.511], [8.613, 6.669, 23.002], [0.446, 6.643, 13.552], [5.104, 8.5, 20.315], [4.771, 1.416, 22.506], [7.497, 4.918, 22.708], [6.158, 7.854, 14.419], [7.496, 1.417, 22.708], [6.106, 6.681, 20.548], [4.727, 6.675, 24.469], [3.737, 6.875, 17.779], [7.4, 9.419, 14.266], [6.025, 4.917, 24.096], [4.868, 1.496, 20.318], [7.495, 8.417, 22.71], [4.907, 4.91, 20.39], [2.244, 1.416, 22.704], [10.024, 1.417, 22.518], [9.983, 3.167, 24.473], [7.17, 10.167, 24.524], [2.242, 4.919, 22.698], [3.359, 10.165, 22.988], [4.728, 10.168, 24.461], [10.075, 1.453, 20.459], [7.623, 6.702, 19.027], [0.779, 1.415, 24.099], [10.023, 4.919, 22.519], [6.021, 8.416, 24.096], [8.64, 1.589, 19.076], [0.779, 4.916, 24.1], [0.905, 3.079, 20.347], [0.777, 8.414, 24.102], [8.985, 8.351, 18.96], [1.926, 6.662, 24.522], [8.892, 10.144, 20.807], [1.926, 3.169, 24.515], [0.279, 3.257, 17.306], [3.751, 3.19, 20.929], [7.676, 10.101, 19.043], [3.362, 6.667, 22.991], [8.611, 10.167, 23.0], [4.729, 3.168, 24.46], [10.029, 4.831, 20.408], [7.17, 3.167, 24.52], [6.163, 3.252, 20.224], [2.294, 7.551, 15.683], [8.614, 3.167, 22.998], [10.34, 8.402, 20.422], [3.36, 3.168, 22.986], [8.994, 3.167, 21.007], [0.818, 6.628, 20.755], [10.024, 8.414, 22.518], [0.747, 1.104, 18.542], [2.202, 6.499, 19.27], [9.652, 1.42, 17.174], [4.771, 8.415, 22.508], [3.24, 1.537, 18.942], [9.945, 8.564, 15.577], [4.498, 1.714, 14.955], [6.871, 3.164, 18.351], [6.122, 1.405, 18.559], [9.054, 3.944, 14.972], [3.45, 8.581, 16.756], [7.825, 1.542, 13.985], [2.344, 10.076, 17.075], [3.011, 6.482, 13.39], [2.298, 10.28, 19.135], [1.773, 5.85, 14.738], [0.384, 5.659, 16.082], [3.16, 4.842, 15.878], [3.581, 6.661, 20.736], [8.633, 4.557, 18.835], [4.644, 5.258, 16.957], [9.404, 4.673, 16.727], [8.449, 10.373, 17.215], [6.079, 5.193, 18.567], [10.085, 1.496, 15.204], [4.845, 9.032, 15.661], [7.576, 6.759, 13.495], [5.602, 6.372, 15.866]]}, "run_times": ["melt and quench of 2 cells with the learned potential PET-MAD, 64 runs (168 atoms): 2,110 to 6,771 s each on 4 vCPUs (AMD EPYC, Intel Xeon).", "r²SCAN relaxation, 128 runs (168 atoms): 144 to 1,174 s each on 16 vCPUs (AMD EPYC, Intel Xeon).", "HSE06 single point, 4 runs (168 atoms): 467 to 1,101 s each on 16 vCPUs (AMD EPYC)."]}